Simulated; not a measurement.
{"formula": "TlPbI3", "space_group": "Cmcm", "property": "band gap", "method": {"name": "HSE06, without phonons or spin–orbit coupling, but for the values that name the coupling", "program": "dft", "known_error": "In our tests on 56 compounds of Tl, Pb or Bi, HSE06 without spin–orbit coupling missed the measured gap by 0.5 eV on average, and was usually too wide."}, "notes": ["HSE06's band edges were sought on its k-mesh, at points where the ground state's bands lie at or near their edges, and where its own levels pointed to a narrower gap. So a place that symmetry doesn't fix is usually taken from those bands, and is only rough.", "The change that spin–orbit coupling makes to the gap is from HSE06 made self-consistent with it.", "If this is a halide perovskite, its gap with the coupling is far too narrow: in our tests by 0.5 eV with germanium, and in static cubic cells by 1.1 to 2.1 with tin and 1.5 with lead.", "Coordinates of k are in the reciprocal axes of the conventional cell."], "values": {"band_gap_eV": 2.76, "gap_type": "indirect", "valence_top_at": "near k = (0.21, 0, 0)", "conduction_bottom_at": "zone-boundary point k = (0, 1, 0)", "least_direct_gap_eV": 2.79, "least_direct_gap_at": "zone-boundary point k = (0, 1, 0)", "band_gap_with_spin_orbit_eV": 1.97, "gap_type_with_spin_orbit": "direct, or nearly so", "least_direct_gap_with_spin_orbit_eV": 1.97}, "measured": ["The measured optical gap is 2.17 eV, at an unstated temperature, by optical absorption, on a single crystal, taken here to be of the form with space group Cmcm (Hany et al., Materials Science in Semiconductor Processing, 2020).", "A measured optical gap includes the effect of vibrations, which usually narrow it, by as much as 1 eV in the widest gaps. The exciton's binding lowers it too, and only some calculations include that. It can lie above a calculated one where the gap is indirect or forbidden, or where it is read from a Tauc plot, which depends on the kind of transition that is assumed.", "Measured: band gap 2.3 eV (indirect).", "Measured: band gap 2.3 eV.", "Measured: band gap 2.23 eV (powder, 295 K, diffuse reflectance).", "Measured: band gap 2.25 eV (single crystal)."], "structure": {"cell": {"a": 4.617, "b": 14.915, "c": 11.796}, "sites": [["Tl", "4c", 0, 0.2473, 0.25], ["Pb", "4a", 0, 0, 0], ["I", "4c", 0, 0.919, 0.25], ["I", "8f", 0, 0.356, 0.5583]], "relaxed_in": "r²SCAN+rVV10", "starting_structure": "a measured one from the Crystallography Open Database"}, "ground_state": {"method": "r²SCAN+rVV10", "program": "dft", "energy_above_hull_meV_per_atom": 0, "band_gap_eV": 2.44, "band_gap_with_spin_orbit_eV": 1.65, "magnetic_order": "none"}, "notes_on_the_results": {"notes": ["The remaining notes are on the crystal's structure and ground state.", "An estimate puts this formula's other structure higher. It rests on a stored DFT result in the DFT code's r²SCAN, shifted by a fit to the scale of the DFT code's r²SCAN+rVV10. Only the shift depends on a structure that a learned potential relaxed."]}, "run_times": {"this_property": ["HSE06 single point with band energies, 2 runs (10 atoms): 17 s (12 k-points, bands at 1 k-point) and 25 s (24 k-points, bands at 5 k-points) on 16 vCPUs (AMD EPYC).", "HSE06+SOC single point with band energies (10 atoms, 12 k-points, bands at 1 k-point): 3.4 min on 32 vCPUs (Intel Xeon).", "Together these used 2.0 vCPU-hours."]}}